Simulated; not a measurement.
{"material": "amorphous SiO₂/largely crystalline HfO₂ with an oxide layer of 50% Li and 50% P", "family": "dipole layers between amorphous silica and largely crystalline hafnia", "design": {"dopant": "Li", "codopant": "P", "share": 50}, "added_cations_1e14_per_cm2": {"Li": 3.63, "P": 3.63}, "method": "Learned potentials made this structure. NEP89 quenched the two films, and PET-MAD relaxed them, and then, with every mass set to 25 u, melted the middle of the stack at 5000 K, held it at 3200 K for 4.5 ps, cooled it to 1400 K in 9 ps and then to 100 K, and relaxed it. r²SCAN at 500 eV (PAW, Γ point, dipole correction) then relaxed it for up to 12 steps, towards 0.12 eV/Å. Atoms tagged 0 stayed where the potentials put them, and those tagged 2 moved as one body. The undoped stacks' and crystalline oxides' values were calculated beforehand in the DFT code, with the same PAW files. A threshold shift is the vacuum step of a blank, which is the same stack with a layer of HfO₂, less this stack's. In trials with P alone, no chain of bonds joined the silica to the hafnia in 3 of 16 cells. The shift of such a cell is that of two separate faces with the oxide between them, and not of a bonded gate stack.", "check_against_measurements": "This method missed its check: for six elements, differences between mean shifts were 0.32 V off, where 0.25 was allowed and predicting no change gives 0.44. That supports a large change's direction, and not its size. The other quantities are unchecked. No measured shift was compared for Li. No measured shift was compared for P.", "limits": "There is no silicon channel, gate metal or fixed charge, and the layer was put at the interface by hand. The potentials have no explicit long-range electrostatics. PET-MAD's energies favour large dipoles more than r²SCAN's do, so it probably exaggerates differences between layers. The slab's free faces can set its gap. The melt's height is fixed by an assumed volume for each oxide, which the added thickness mostly repeats.", "note": "This is one small glass. Its step scatters from glass to glass by 0.6 to 1.2 V, depending on the layer, so only the mean of many is a prediction. A state's shares are as the DFT code divides it among the atoms, and another division would give other shares.", "zero_of_the_shifts": "The blank only adds HfO₂ to HfO₂, which should shift nothing, yet its vacuum step lies 0.26 ± 0.05 V from that of the stack with no layer, for an unknown cause. So the zero of these shifts is unsure by about that much, and those from the blank were mostly more negative than the measured ones.", "threshold_shift_of_all_cells_V": {"mean": -0.717, "standard_error": 0.1, "cells": 127, "mean_from_the_stack_with_no_layer": -0.445}, "r2SCAN": {"vacuum_step_hafnia_less_silica_eV": 0.484, "slab_gap_eV": 3.619, "highest_filled_state_shares": {"O": 0.94, "Si": 0.0, "Hf": 0.05, "Li": 0.01, "P": 0.0}, "lowest_empty_state_shares": {"O": 0.71, "Si": 0.28, "Hf": 0.0, "Li": 0.01, "P": 0.0}, "threshold_shift_V": -1.898, "largest_force_left_eV_per_angstrom": 0.092, "dopants": {"Li": {"effective_coordination_number": 3.96, "oxygen_bond_angstrom": 2.04, "share_of_its_oxygens_on_Si": 0.14, "share_of_its_oxygens_on_Hf": 0.57}, "P": {"effective_coordination_number": 3.9, "oxygen_bond_angstrom": 1.54, "share_of_its_oxygens_on_Si": 0.25, "share_of_its_oxygens_on_Hf": 0.5}}, "Si_O_Si_bridges": 46, "oxygens_on_one_Si": 4, "O_O_bonds": 0}, "structure_from_the_learned_potentials": {"cell_angstrom": [10.5, 10.5, 29.0], "elements": "O O O O O Si Si O Si Si Si O Si Si O O O Si O Si Si O O Si Si Si O O O O O Si O O O O O O O O Si O O O Si O O O O O O O O Si O O O Si Si O Si Si Si O Si O Si O O O O O Hf O O O Hf O Hf O O O O O O O Hf O O O Hf Hf O O O O Hf O O O O O O Hf Hf O Hf O Hf O O Hf O O Hf Hf O O Hf O Hf O Hf O Hf O Hf O O Hf O Hf O O Hf O O O O O O O Hf Hf O O O O Li P O O O O P O Li Li P O O Li O P", "tags": "10101100000011110010110100110001001100111010000101011100101101001011011021122222121211221221222121211111111222211122211221121112221212122121121111111111111111111111", "positions_angstrom": [[9.375, 7.474, 10.544], [6.463, 9.793, 5.388], [8.658, 5.827, 12.465], [7.145, 3.904, 5.769], [4.77, 6.847, 11.018], [9.334, 0.712, 9.136], [5.062, 9.721, 6.226], [4.737, 3.018, 6.312], [2.286, 0.317, 6.306], [1.471, 7.931, 7.575], [6.609, 5.971, 8.662], [3.157, 4.156, 8.042], [2.069, 5.828, 13.246], [9.946, 4.863, 12.181], [1.163, 8.062, 9.182], [3.498, 5.226, 12.678], [5.326, 6.929, 8.287], [5.747, 4.28, 6.504], [2.352, 7.407, 13.451], [3.699, 2.698, 7.502], [0.102, 8.534, 10.312], [4.753, 3.969, 10.743], [3.79, 0.089, 5.67], [4.008, 5.407, 11.11], [8.681, 3.822, 6.337], [6.807, 9.943, 8.656], [9.923, 9.94, 9.906], [4.951, 9.319, 11.967], [4.597, 8.189, 6.117], [6.177, 4.528, 8.055], [0.676, 4.201, 8.681], [4.09, 2.486, 10.289], [8.748, 3.639, 7.957], [8.982, 10.395, 5.449], [0.85, 5.669, 12.182], [7.14, 5.944, 10.199], [1.889, 9.407, 7.018], [8.011, 6.479, 7.941], [9.804, 2.079, 9.837], [7.684, 0.681, 9.218], [2.162, 4.217, 9.303], [4.516, 2.015, 8.721], [0.753, 9.192, 14.305], [9.978, 0.842, 7.666], [9.97, 1.032, 6.05], [5.452, 10.163, 7.766], [8.366, 7.775, 5.626], [2.485, 2.866, 10.196], [2.732, 6.909, 7.323], [0.923, 8.748, 11.686], [0.962, 0.732, 5.442], [2.794, 10.113, 12.981], [4.317, 1.352, 11.461], [1.738, 8.877, 13.065], [9.45, 2.54, 5.69], [2.49, 1.681, 7.18], [7.048, 7.762, 11.988], [7.912, 9.303, 5.967], [5.728, 8.193, 11.156], [6.332, 8.919, 9.83], [9.066, 6.73, 6.681], [8.095, 6.778, 11.254], [4.341, 6.862, 6.978], [4.889, 5.607, 6.072], [4.283, 0.135, 12.59], [9.337, 5.275, 5.999], [9.774, 3.579, 9.249], [5.124, 0.584, 13.935], [0.046, 7.358, 7.011], [2.673, 5.492, 10.174], [9.588, 4.352, 10.689], [7.828, 9.237, 7.601], [9.471, 9.522, 22.072], [1.144, 4.357, 17.958], [6.967, 10.068, 15.491], [0.084, 0.772, 21.792], [6.803, 7.771, 23.162], [5.651, 2.521, 23.602], [4.212, 2.52, 22.082], [2.843, 9.513, 23.544], [1.427, 9.542, 19.717], [0.399, 6.022, 23.608], [1.066, 0.782, 17.924], [5.652, 6.025, 23.602], [6.65, 6.051, 19.407], [9.242, 2.505, 19.932], [6.804, 4.272, 23.168], [2.842, 6.016, 23.556], [3.919, 9.478, 19.965], [0.085, 4.27, 21.795], [9.469, 2.522, 22.074], [2.494, 7.698, 19.516], [2.806, 0.77, 21.597], [5.332, 4.27, 21.786], [2.843, 2.512, 23.561], [0.95, 7.767, 17.978], [9.47, 6.022, 22.07], [1.43, 2.544, 19.676], [0.4, 2.519, 23.612], [9.143, 4.284, 18.025], [3.842, 4.091, 17.904], [9.687, 9.428, 16.224], [8.918, 7.669, 17.875], [5.022, 2.579, 18.064], [7.862, 8.146, 16.195], [9.19, 9.555, 19.844], [10.498, 9.568, 18.25], [5.333, 7.768, 21.776], [4.214, 6.018, 22.081], [2.809, 7.758, 21.596], [8.091, 2.525, 23.54], [7.606, 7.773, 19.438], [6.68, 2.497, 19.258], [1.313, 6.008, 19.788], [1.552, 7.767, 23.181], [1.55, 4.267, 23.188], [8.059, 4.272, 21.583], [10.038, 5.481, 15.535], [10.448, 5.975, 18.304], [8.059, 0.776, 21.582], [6.8, 0.772, 23.165], [9.15, 6.068, 19.918], [2.53, 0.799, 19.505], [8.091, 9.522, 23.532], [2.614, 4.325, 19.482], [8.844, 8.366, 14.277], [7.908, 0.839, 19.499], [2.807, 4.259, 21.604], [0.401, 9.519, 23.609], [4.216, 9.518, 22.074], [8.983, 0.962, 17.829], [1.552, 0.768, 23.183], [0.284, 3.029, 15.792], [0.087, 7.772, 21.787], [7.735, 4.37, 19.394], [5.652, 9.522, 23.595], [8.091, 6.025, 23.534], [3.823, 5.996, 19.973], [8.062, 7.769, 21.58], [6.448, 8.152, 17.577], [6.609, 9.756, 19.393], [5.33, 0.772, 21.78], [0.015, 2.614, 18.189], [4.88, 9.355, 18.136], [4.018, 0.79, 18.105], [6.646, 4.236, 14.742], [3.738, 7.792, 17.978], [6.52, 4.213, 17.323], [8.29, 5.343, 14.428], [6.354, 5.042, 16.004], [4.58, 9.779, 16.047], [5.672, 1.592, 16.187], [4.971, 5.645, 15.935], [7.436, 6.21, 15.926], [5.574, 0.25, 15.446], [9.401, 0.415, 14.214], [4.675, 6.021, 17.974], [4.728, 4.631, 14.303], [0.253, 4.283, 14.977], [10.036, 3.926, 13.535], [3.982, 2.54, 19.947], [8.5, 0.992, 15.855], [1.712, 4.815, 14.496], [9.768, 9.548, 14.645]]}, "structure_after_r2SCAN": {"cell_angstrom": [10.5, 10.5, 29.0], "elements": "O O O O O Si Si O Si Si Si O Si Si O O O Si O Si Si O O Si Si Si O O O O O Si O O O O O O O O Si O O O Si O O O O O O O O Si O O O Si Si O Si Si Si O Si O Si O O O O O Hf O O O Hf O Hf O O O O O O O Hf O O O Hf Hf O O O O Hf O O O O O O Hf Hf O Hf O Hf O O Hf O O Hf Hf O O Hf O Hf O Hf O Hf O Hf O O Hf O Hf O O Hf O O O O O O O Hf Hf O O O O Li P O O O O P O Li Li P O O Li O P", "tags": "10101100000011110010110100110001001100111010000101011100101101001011011021122222121211221221222121211111111222211122211221121112221212122121121111111111111111111111", "positions_angstrom": [[9.291, 7.544, 10.442], [6.463, 9.793, 5.388], [8.634, 5.93, 12.388], [7.145, 3.904, 5.769], [4.702, 6.937, 11.011], [9.323, 0.751, 9.139], [5.062, 9.721, 6.226], [4.737, 3.018, 6.312], [2.286, 0.317, 6.306], [1.471, 7.931, 7.575], [6.609, 5.971, 8.662], [3.157, 4.156, 8.042], [1.954, 5.948, 13.227], [9.897, 4.959, 12.073], [1.142, 8.082, 9.166], [3.368, 5.333, 12.628], [5.326, 6.929, 8.287], [5.747, 4.28, 6.504], [2.205, 7.519, 13.497], [3.699, 2.698, 7.502], [0.061, 8.56, 10.277], [4.689, 4.045, 10.735], [3.79, 0.089, 5.67], [3.938, 5.496, 11.089], [8.681, 3.822, 6.337], [6.807, 9.943, 8.656], [9.921, 9.979, 9.879], [4.95, 9.414, 12.022], [4.597, 8.189, 6.117], [6.177, 4.528, 8.055], [0.676, 4.201, 8.681], [4.051, 2.556, 10.245], [8.748, 3.639, 7.957], [8.982, 10.395, 5.449], [0.792, 5.784, 12.089], [7.087, 5.974, 10.196], [1.889, 9.407, 7.018], [8.011, 6.479, 7.941], [9.799, 2.113, 9.838], [7.677, 0.704, 9.178], [2.151, 4.268, 9.287], [4.516, 2.015, 8.721], [0.564, 9.418, 14.184], [9.978, 0.842, 7.666], [9.97, 1.032, 6.05], [5.452, 10.163, 7.766], [8.366, 7.775, 5.626], [2.449, 2.931, 10.178], [2.732, 6.909, 7.323], [0.859, 8.752, 11.648], [0.962, 0.732, 5.442], [2.705, 10.175, 12.88], [4.204, 1.331, 11.265], [1.618, 8.978, 13.047], [9.45, 2.54, 5.69], [2.49, 1.681, 7.18], [6.993, 7.808, 11.972], [7.912, 9.303, 5.967], [5.669, 8.274, 11.179], [6.294, 8.963, 9.837], [9.066, 6.73, 6.681], [8.039, 6.858, 11.204], [4.341, 6.862, 6.978], [4.889, 5.607, 6.072], [4.165, 0.242, 12.474], [9.337, 5.275, 5.999], [9.767, 3.603, 9.238], [4.931, 1.067, 13.648], [0.046, 7.358, 7.011], [2.644, 5.579, 10.1], [9.515, 4.449, 10.596], [7.828, 9.237, 7.601], [8.947, 10.213, 21.707], [0.695, 5.025, 17.598], [6.744, 10.76, 15.226], [-0.44, 1.463, 21.427], [6.278, 8.463, 22.798], [5.127, 3.213, 23.237], [3.687, 3.211, 21.717], [2.319, 10.205, 23.18], [0.947, 10.2, 19.387], [-0.125, 6.714, 23.243], [0.64, 1.432, 17.605], [5.127, 6.716, 23.237], [6.175, 6.726, 19.028], [8.729, 3.189, 19.573], [6.279, 4.964, 22.803], [2.318, 6.708, 23.191], [3.426, 10.166, 19.595], [-0.44, 4.961, 21.43], [8.944, 3.213, 21.71], [2.04, 8.368, 19.144], [2.282, 1.462, 21.232], [4.807, 4.961, 21.421], [2.318, 3.204, 23.196], [0.521, 8.425, 17.621], [8.946, 6.713, 21.706], [0.965, 3.216, 19.346], [-0.125, 3.21, 23.247], [8.703, 4.971, 17.681], [3.41, 4.767, 17.529], [9.354, 10.113, 15.854], [8.515, 8.369, 17.536], [4.558, 3.238, 17.719], [7.476, 8.798, 15.891], [8.703, 10.226, 19.504], [10.051, 10.237, 17.94], [4.808, 8.459, 21.412], [3.69, 6.709, 21.716], [2.285, 8.449, 21.231], [7.566, 3.217, 23.175], [7.154, 8.425, 19.097], [6.208, 3.147, 18.896], [0.841, 6.674, 19.46], [1.027, 8.458, 22.816], [1.025, 4.958, 22.823], [7.535, 4.963, 21.218], [9.776, 5.771, 15.065], [10.014, 6.646, 17.995], [7.535, 1.467, 21.218], [6.276, 1.464, 22.8], [8.654, 6.766, 19.556], [2.072, 1.457, 19.138], [7.566, 10.214, 23.168], [2.159, 4.994, 19.108], [8.62, 8.754, 14.034], [7.435, 1.499, 19.146], [2.282, 4.951, 21.239], [-0.124, 10.211, 23.244], [3.692, 10.21, 21.709], [8.576, 1.572, 17.506], [1.027, 1.459, 22.818], [-0.149, 3.326, 15.68], [-0.437, 8.464, 21.422], [7.265, 5.034, 19.025], [5.127, 10.213, 23.23], [7.567, 6.717, 23.17], [3.344, 6.674, 19.594], [7.537, 8.461, 21.215], [6.035, 8.798, 17.219], [6.136, 10.426, 19.033], [4.805, 1.463, 21.415], [-0.446, 3.262, 17.902], [4.45, 10.015, 17.809], [3.569, 1.446, 17.723], [6.503, 4.756, 14.498], [3.318, 8.456, 17.618], [6.101, 4.893, 17.03], [8.077, 5.921, 14.254], [6.05, 5.644, 15.661], [4.333, 10.393, 15.729], [5.307, 2.254, 15.841], [4.648, 6.141, 15.414], [7.093, 6.838, 15.62], [5.33, 0.883, 15.177], [9.343, 0.72, 13.62], [4.288, 6.674, 17.685], [4.616, 4.741, 14.058], [0.002, 4.501, 14.765], [10.005, 3.934, 13.328], [3.503, 3.22, 19.564], [8.53, 1.488, 15.469], [1.532, 4.923, 14.444], [9.577, 9.931, 14.306]]}, "run_times": ["melt and quench of 2 cells with the learned potential PET-MAD, 64 runs (164 atoms): 2,331 to 5,961 s each on 4 vCPUs (AMD EPYC, Intel Xeon).", "r²SCAN relaxation, 128 runs (164 atoms): 110 to 1,378 s each on 16 vCPUs (AMD EPYC, Intel Xeon).", "HSE06 single point, 4 runs (164 atoms): 411 to 694 s each on 16 vCPUs (AMD EPYC, Intel Xeon)."]}